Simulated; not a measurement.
{"material": "amorphous Al₆₁Zr₃₂Nb₇ oxide", "nominal_atomic_percent": {"Al": 22.34, "Nb": 2.56, "O": 63.37, "Zr": 11.72}, "how_its_cells_were_made": "The learned potential PET-MAD-S 1.6 cooled 6 melts of about 100 atoms (starting temperature 3500 to 4000 K) at 76 to 88 K/ps, with its pressure corrected to DFT's, to 45% of their starting temperature, and then to 300 K in a few ps. VASP, in r²SCAN+rVV10 without spin, then relaxed each glass's atoms and volume at 0 K. Springs kept the hot anions from pairing. So fast a quench leaves more disorder than a real glass has, and the composition may really crystallise or unmix.", "cell": "Number 4 of 6. One cell's values scatter about the glass's.", "atoms_in_the_cell": {"Al": 22, "Nb": 2, "O": 62, "Zr": 12}, "structure": {"method": "A learned potential's quench, last relaxed in r²SCAN+rVV10 by our DFT code.", "cubic_cell_side_angstrom": 10.218, "positions_angstrom": {"Al": [[1.7, 0.29, 2.95], [5.62, 1.85, 1.11], [8.79, 6.24, 1.41], [1.91, 7.12, 1.87], [8.62, 2.79, 4.83], [6.03, 6.72, 7.01], [2.16, 8.4, 4.38], [3.99, 9.47, 1.67], [5.16, 8.34, 4.59], [10.19, 9.37, 5.89], [7.14, 10.21, 5.7], [7.07, 7.66, 9.44], [9.54, 8.87, 0.91], [3.54, 5.87, 3.81], [10.09, 2.75, 2.48], [4.65, 4.4, 6.33], [8.79, 9.97, 8.38], [7.0, 5.66, 4.55], [6.64, 9.9, 2.54], [5.91, 2.9, 3.69], [9.15, 0.05, 3.11], [1.03, 5.25, 9.59]], "Nb": [[0.31, 2.19, 7.45], [8.3, 3.61, 0.1]], "O": [[8.57, 6.13, 5.52], [8.17, 9.69, 1.71], [7.35, 3.86, 4.05], [2.47, 5.1, 8.4], [5.37, 8.1, 8.22], [0.7, 5.13, 5.78], [1.6, 1.62, 8.91], [7.67, 9.69, 4.08], [5.54, 0.02, 0.85], [3.21, 5.0, 5.48], [0.04, 7.35, 2.0], [6.89, 2.36, 0.0], [4.36, 4.89, 10.12], [2.39, 2.61, 6.63], [0.19, 2.24, 5.5], [5.22, 8.84, 2.89], [1.94, 3.78, 0.33], [9.62, 2.55, 0.85], [5.71, 7.09, 0.25], [4.71, 2.76, 5.04], [0.28, 9.77, 4.21], [3.47, 9.02, 10.18], [4.15, 2.11, 0.01], [8.42, 7.52, 0.32], [0.33, 10.17, 1.81], [5.38, 9.86, 5.46], [0.74, 0.09, 7.15], [7.41, 4.9, 1.17], [10.11, 9.36, 9.45], [0.37, 6.36, 8.12], [8.7, 3.55, 6.46], [9.74, 5.14, 0.37], [5.08, 3.37, 2.08], [8.16, 6.34, 3.11], [7.33, 9.41, 9.15], [3.6, 0.32, 7.85], [6.22, 1.4, 2.79], [6.15, 0.88, 7.52], [8.97, 1.8, 3.38], [2.71, 10.2, 4.74], [0.89, 7.84, 5.64], [5.36, 5.53, 3.66], [1.94, 6.65, 0.16], [0.26, 3.81, 8.38], [1.44, 2.15, 3.06], [4.42, 6.02, 7.38], [2.83, 4.24, 3.21], [2.43, 8.77, 2.58], [7.5, 6.71, 8.01], [2.53, 7.98, 7.97], [3.62, 7.53, 4.9], [8.56, 9.49, 6.62], [6.31, 7.3, 5.36], [6.34, 4.9, 6.23], [7.81, 4.21, 8.61], [8.83, 1.53, 8.19], [4.85, 3.21, 7.64], [3.67, 6.53, 2.07], [3.25, 0.83, 2.09], [10.14, 4.23, 3.51], [7.37, 1.74, 5.58], [1.76, 6.57, 3.64]], "Zr": [[1.89, 9.72, 8.85], [6.97, 2.74, 7.39], [1.69, 3.6, 4.83], [3.84, 6.78, 9.34], [9.05, 5.41, 7.33], [2.99, 2.89, 1.73], [3.92, 1.02, 5.99], [9.96, 6.23, 4.09], [5.38, 5.49, 1.51], [5.31, 9.96, 8.98], [3.13, 3.14, 8.84], [2.1, 6.39, 6.81]]}}, "density": {"method": "The volume that VASP's r²SCAN+rVV10 gave after the learned potential's quench.", "known_error": "It was 4% from the measured density (root mean square) in 45 oxide glasses and dense films.", "g_per_cm3": 4.46}, "thermal_conductivity": {"method": "Calculated by the harmonic theory of Allen and Feldman, in r²SCAN+rVV10 without spin, by our plane-wave PAW DFT code. That relaxed the cell's atoms again at its volume, to 0.003 eV/Å, and found its force constants by perturbation theory, at 500 eV and Γ. They were interpolated to 4×4×4 wavevectors, with the long-ranged forces of the Born charges. A mode's diffusivity sums its couplings to the others by the heat flux, and we gave that sum's delta function a Gaussian's standard deviation of 1.4 meV, which is four spacings of the lower half of the modes. The modes have Bose–Einstein statistics, and the structure is frozen at every temperature. Anharmonicity, the long free paths of sound waves, any electrons' heat and a film's interfaces are left out.", "known_error": "It usually reads low, and it failed its check on films. For about 55 bulk oxide glasses at room temperature, it gave a median 0.8 of the measured value, and 0.65 to 1.1 for eight in ten. About a quarter of those were measured as diffusivities, which we multiplied by our own heat capacities. For 19 oxide and nitride films the median was 0.8 too, but that range was 0.5 to 1.6, and it predicted the changes between one laboratory's films no better than assuming none. In–Zn and In–Ga–Zn oxides read 0.45 to 0.75, and no oxide of Hf or Zr could be checked. Other temperatures are nearly unchecked, and the cold values can be much lower still, as Si₃N₄'s was at 100 K.", "at_300_k_w_per_m_k": 1.19, "along_x_y_and_z_at_300_k_w_per_m_k": [1.33, 1.05, 1.21], "by_temperature_w_per_m_k": {"100 K": 0.466, "150 K": 0.728, "200 K": 0.932, "250 K": 1.08, "300 K": 1.19, "400 K": 1.34, "500 K": 1.42, "600 K": 1.47}}, "dielectric_response": {"method": "Perturbation theory in r²SCAN+rVV10 by our DFT code, on a shifted 2×2×2 mesh, with the ions' part from the harmonic modes at Γ. One soft mode can dominate that part in a cell.", "known_error": "These weren't themselves checked against measurements. In 356 oxide cells both constants were a median 2% above those of a method in VASP, whose static constant erred by about 25% against measured oxides. That one was 1.6 to 1.8 times too high for five of nine films with much La or Zr, and only 0.4 to 0.6 of the four highest measured constants, those of Nb₂O₅, SrTa₂O₆, LaLuO₃ and a bismuth borate.", "electronic_dielectric_constant": 3.82, "static_dielectric_constant": 16.1, "mean_born_charges_e": {"Al": 3.03, "Nb": 5.24, "O": -2.18, "Zr": 4.85}}, "run_times": ["r²SCAN+rVV10 relaxation, perturbation theory with a field and Allen–Feldman sums in our DFT code (98 atoms): 359 s on 16 vCPUs (AMD EPYC)."]}